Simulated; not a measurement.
{"formula": "MoP4O12", "space_group": "P-1", "property": "relaxed structure and formation energy", "method": {"name": "r²SCAN+U (U = 2.7 eV on Mo)", "program": "dft", "known_error": "On oxides and halides with a U in our tests, it missed measured formation enthalpies by 0.03 eV per atom and volumes by 1% on average. Its competing phases and elements may have used any of our builds. Put on one zero, their energies agreed within 0.13 meV per atom in nine of ten, but about one magnetic run in fifty ended in another state."}, "notes": ["A learned potential took the relaxation's first steps, and DFT finished it. No distortion of lower symmetry was looked for, except any that an order of spins or orbitals brings, so the crystal may be unstable against one.", "The hull is built from a list of measured and predicted phases of these elements, in the same method. Most of those were relaxed by a learned potential and then loosely by DFT, which in a few left the potential's cell as it was.", "The energies of the metals with a U, and of O₂, F₂ and Cl₂, each have a shift that is fitted to measured formation enthalpies.", "A label such as P1 counts that element's sites, in the structure's order.", "The formation energy is relative to Mo's fitted energy, black P (measured enthalpies usually start from red P or else from white P, which lies higher) and O₂'s fitted energy.", "The gap in r²SCAN+U may be too narrow, but a U on Mo or W can also open a gap in a crystal that is really a metal.", "r²SCAN+U can choose the wrong magnetic order, or give one to a crystal that really has none.", "With a U, an order of the d orbitals can distort a crystal far more than it really does."], "caution": "Some of these results are doubtful; see the notes after them.", "structure": {"cell": {"a": 7.295, "b": 7.393, "c": 9.691, "alpha": 107.51, "beta": 99.79, "gamma": 111.21}, "sites": [["Mo", "2i", 0.0571, 0.3028, 0.2497], ["P", "2i", 0.2615, 0.7868, 0.5242], ["P", "2i", 0.2639, 0.2342, 0.9707], ["P", "2i", 0.2799, 0.0045, 0.3145], ["P", "2i", 0.3105, 0.534, 0.8154], ["O", "2i", 0.0956, 0.7378, 0.598], ["O", "2i", 0.1362, 0.5955, 0.8315], ["O", "2i", 0.1517, 0.0007, 0.9033], ["O", "2i", 0.1704, 0.8227, 0.1702], ["O", "2i", 0.2092, 0.3521, 0.1014], ["O", "2i", 0.242, 0.1999, 0.3397], ["O", "2i", 0.2451, 0.9586, 0.4626], ["O", "2i", 0.2487, 0.3169, 0.8401], ["O", "2i", 0.2603, 0.6089, 0.3998], ["O", "2i", 0.3676, 0.5133, 0.6769], ["O", "2i", 0.4753, 0.9169, 0.6546], ["O", "2i", 0.4961, 0.702, 0.9707]], "relaxed_in": "r²SCAN+U (U = 2.7 eV on Mo)", "before_relaxation": {"source": "a calculated one from the Alexandria database", "space_group": "C2/c", "cell": {"a": 12.303, "b": 8.554, "c": 10.522, "beta": 120.97}, "sites": [["Mo", "4e", 0, 0.0437, 0.25], ["P", "8f", 0.0014, 0.2607, 0.5224], ["P", "8f", 0.2008, 0.4857, 0.1779], ["O", "8f", 0.0169, 0.2205, 0.3928], ["O", "8f", 0.0219, 0.1283, 0.9012], ["O", "8f", 0.1134, 0.3809, 0.0303], ["O", "8f", 0.1183, 0.3564, 0.6447], ["O", "8f", 0.1892, 0.0321, 0.3436], ["O", "8f", 0.226, 0.4152, 0.3174]]}}, "values": {"formation_energy_eV_per_atom": -2.278, "energy_above_hull_meV_per_atom": 17, "band_gap_eV": 1.8, "gap_is_direct": false, "least_direct_gap_eV": 1.82, "density_g_per_cm3": 3.1, "volume_Å3_per_atom": 12.98, "magnetic_order": "antiferromagnetic", "kind_of_order_is_decided_in_this_method": true, "net_moment_μB_per_formula_unit": 0.0, "dimensions_of_bonding": 3, "is_polar": false, "nearest_neighbours_Å": {"P–O": 1.45, "Mo–O": 1.98}, "neighbours": {"Mo": "6 O at 1.98 to 2.08 Å [MoO₆ octahedron]", "P1, P2, P3 and P4": "4 O at 1.45 to 1.61 Å", "O1, O2, O3, O5, O6 and O9": "1 P at 1.48 to 1.52 Å and 1 Mo at 1.98 to 2.08 Å (P–O–Mo 139 to 163°)", "O4 and O10": "1 P at 1.45 Å", "O7, O8, O11 and O12": "2 P at 1.57 to 1.61 Å (133 to 143° apart)"}, "lowest_mixture_of_other_formulas": [{"formula": "MoP3O9", "space_group": "Cc", "share_of_atoms": 0.382, "formation_energy_eV_per_atom": -2.367, "structure_is_from": "the Materials Project"}, {"formula": "P2O5", "space_group": "Pnma", "share_of_atoms": 0.309, "formation_energy_eV_per_atom": -2.224, "structure_is_from": "the Materials Project"}, {"formula": "Mo2P4O15", "space_group": "P2_1/c", "share_of_atoms": 0.309, "formation_energy_eV_per_atom": -2.276, "structure_is_from": "the Materials Project"}], "energy_above_that_mixture_meV_per_atom": 17}, "measured": ["Measured on Mo(PO3)4 (phase not stated): density 3.28 g/cm³ (powder, 273 K)."], "notes_on_the_results": {"notes": ["The crystal's relaxation began in space group C2/c with 34 atoms in the primitive cell, and didn't keep that symmetry.", "Through its 6 O, Mo shares corners with 6 P. Through their 4 O, P1 and P2 each share corners with 2 Mo and 2 P (P–O–P 133 to 143°). Through their 4 O, P3 and P4 each share corners with 1 Mo and 2 P (P–O–P 133 to 143°).", "Without a learned potential's first steps, DFT ends in a similar structure, which isn't clearly lower.", "Another structure of this formula, one from the Materials Project in space group C2/c, lies 6 meV per atom below the crystal. That structure has a formation energy of −2.284 eV per atom and 13.6 Å³ per atom, and is listed with 34 atoms in its primitive cell. On its own mesh of k-points, that structure's gap is 1.9 eV in r²SCAN+U (a full calculation may find another magnetic order, and a gap that differs by about 1 eV).", "Occupations of the d shells' natural orbitals, out of 1 for each spin, with U = 2.7 eV on Mo: Mo, majority 0.97 × 2, 0.33, 0.29, 0.26 and minority 0.30, 0.27, 0.19, 0.14, 0.13.", "The electrons with a U may settle in several states, and this is the lowest that a search found in this cell. The orbitals with a U have less symmetry than the starting structure, and the atoms were free to follow.", "The band gap is indirect, from the zone-boundary point k = (0, 0.5, −0.5) to the zone-boundary point k = (0.5, −0.5, 0.5). The least direct gap lies at the zone-boundary point k = (0, 0.5, −0.5). Here k is in the reciprocal axes of the conventional cell."]}, "run_times": {"relaxation_and_ground_state": ["The learned potential PET-MAD, first guess at the structure, which DFT may not use (34 atoms): 20 s on 4 vCPUs (AMD EPYC).", "r²SCAN+U single point, 47 runs: from 7 s (34 atoms, 24 k-points, light settings) to 53 s (68 atoms, 18 k-points, spin-polarised, light settings) on 16 vCPUs, summing to 16 min.", "r²SCAN+U single point (34 atoms, 3×3×3 k-mesh, light settings): 16 s on 4 vCPUs (AMD EPYC).", "r²SCAN+U search for the lowest filling of the orbitals, 5 runs (34 atoms, spin-polarised, light settings): from 31 s (9 k-points) to 12 min (8 k-points) on 4 vCPUs (AMD EPYC), summing to 33 min.", "r²SCAN+U relaxation, 9 runs (34 atoms): from 21 s (24 k-points, spin-polarised, 5 steps) to 1.9 min (100 k-points, spin-polarised, 3 steps) on 16 vCPUs (AMD EPYC), summing to 6.9 min.", "r²SCAN+U single point with band energies, 2 runs (34 atoms, 100 k-points, spin-polarised): 2.0 min (bands at 54 k-points) and 2.1 min (bands at 107 k-points) on 16 vCPUs (AMD EPYC).", "Together these used 9.3 vCPU-hours."]}}